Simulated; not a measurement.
{"material": "ScCo₂ on Ge(111)", "family": "metallic compounds on silicon and germanium", "design": {"semiconductor": "Ge", "face": "(111)", "contact": "ScCo2"}, "name": "ScCo₂ on Ge(111)", "semiconductor": "Ge", "semiconductor_face": "(111)", "contact": "ScCo2", "contact_structure": "relaxed from COD 1524430", "contact_space_group": "Fd-3m", "spin": "collinear, started from parallel moments", "terminating_element": null, "segregated_element": null, "method": "Periodic cells of alternating semiconductor and contact, each with two interfaces and its own orientation of the contact, which takes the strain. The learned potential PET-MAD chose each cell's endings and arrangement. Our DFT code then relaxed all but the semiconductor's middle in r²SCAN (PAW, 480 eV). A barrier joins r²SCAN's Fermi level to the bulk's HSE06 band edges through the electrostatic potential in that middle, with spin–orbit coupling in the valence edge. It and the interface energy are means of the cell's two interfaces. The interface energy is against the bulk semiconductor and the strained contact, whose strain energy is r²SCAN's, at the chemical potentials given, which are in the middle of any range that is left free, and against the pure element for any added atoms. What any stress in that crystal adds to their difference is taken out. The comparison with measurements doesn't test that strain energy. The interface energy with no reservoir has each cell at the potentials that favour it least, of those that the two crystals allow. A relaxation has settled once its forces are under 0.12 eV/Å and the next step promises under 0.03 eV, or once they are under 0.35 eV/Å and two steps have gained under 0.03 eV.", "check_against_measurements": {"summary": "This method failed its comparison with measurements on such contacts. Against published barriers of 12 compound contacts on Si and Ge, half of them sputtered nitrides and most with one reading, it was 0.30 eV off (root mean square). The difference between two contacts was 0.36 eV off, which is worse than the 0.26 eV of predicting none, and had the right sign in only 7 of 18 pairs that differ by 0.2 eV or more. Three of the nitrides, including the worst miss, had an amorphous layer at the interface, which the calculation lacks, but it fails without them too. SiGe and interface energies are unchecked. So these values are this method's, and aren't known to be a real contact's.", "properties": {}}, "known_limit": "In the comparison with measurements, six of the seven contacts on Ge whose electron barriers were calculated under 0.35 eV measure 0.49 to 0.60 eV. So a low calculated electron barrier on Ge, or a high one for holes, is probably not a real contact's.", "notes": ["every interface is clean and at 0 K; the search lets the outer 3 to 4 Å of each crystal mix, which for a reactive metal can take up most or all of the contact, as that may be only 11 Å thick", "the search is short and can miss the lowest arrangement, and the barriers have no image lowering or band bending", "the k-mesh is shifted to leave out the zone's centre, so states at a band's very edge aren't sampled; a negative barrier means that the Fermi level lies in the band, and its size is rough", "VASP supplied the band edges' small steps from the k-mesh to the true extrema, and the spin–orbit shift"], "caution": "Some of these results are doubtful; see the notes after them.", "electron_barrier_eV": 0.39, "hole_barrier_eV": 0.26, "hse06_band_gap_eV": 0.65, "interface_energy_J_per_m2": -0.2, "interface_energy_with_no_reservoir_J_per_m2": 0.22, "values_are": "means over the cells", "cells_without_a_result": 0, "barrier_standard_error_eV": 0.13, "barrier_standard_error_is": "from these cells' scatter", "chemical_potentials_against_the_elements_eV": {"Ge": 0.0, "Sc": -0.46, "Co": -0.23}, "cells": [{"contact_face": "(100)", "contact_strains_percent": [0.9, -2.9], "area_angstrom2": 69.7, "formula": "Co48Ge70Sc31", "electron_barrier_eV": 0.27, "hole_barrier_eV": 0.39, "interface_energy_J_per_m2": -0.25, "depth_of_the_deepest_atom_whose_bonding_differs_from_the_bulks_angstrom": 4.2, "k_mesh": [4, 4, 1], "largest_force_eV_per_angstrom": 0.115, "relaxation_settled": true, "thickest_mixed_layer_angstrom": 1.9, "contact_atoms": 79, "contact_atoms_over_3.6_angstrom_from_the_semiconductors": 47, "structure_from_the_learned_potential": {"lattice_angstrom": [[0.0, 6.951, 0.0], [-10.033, -3.476, 0.0], [1.32, 1.13, 37.786]], "species": ["Co", "Co", "Co", "Co", "Co", "Co", "Sc", "Sc", "Sc", "Co", "Co", "Co", "Co", "Co", "Co", "Sc", "Sc", "Sc", "Ge", "Ge", "Ge", "Ge", "Ge", "Sc", "Sc", "Ge", "Ge", "Ge", "Ge", "Ge", "Ge", "Ge", "Ge", "Ge", "Ge", "Ge", "Ge", "Ge", "Ge", "Ge", "Ge", "Ge", "Ge", "Ge", "Ge", "Ge", "Ge", "Ge", "Ge", "Ge", "Ge", "Ge", "Ge", "Ge", "Ge", "Ge", "Ge", "Ge", "Ge", "Ge", "Ge", "Ge", "Ge", "Ge", "Ge", "Ge", "Ge", "Ge", "Ge", "Ge", "Ge", "Ge", "Ge", "Ge", "Ge", "Ge", "Ge", "Ge", "Ge", "Ge", "Ge", "Ge", "Ge", "Ge", "Ge", "Sc", "Sc", "Sc", "Sc", "Ge", "Ge", "Ge", "Sc", "Ge", "Ge", "Co", "Co", "Co", "Co", "Co", "Co", "Sc", "Sc", "Sc", "Co", "Co", "Co", "Co", "Co", "Co", "Sc", "Sc", "Sc", "Co", "Co", "Co", "Co", "Co", "Co", "Sc", "Sc", "Sc", "Co", "Co", "Co", "Co", "Co", "Co", "Sc", "Sc", "Sc", "Co", "Co", "Co", "Co", "Co", "Co", "Sc", "Sc", "Sc", "Co", "Co", "Co", "Co", "Co", "Co", "Sc", "Sc", "Sc"], "cartesian_positions_angstrom": [[-4.679, 2.498, -14.711], [-6.368, 0.743, -14.664], [-3.014, 4.197, -14.647], [-1.336, 5.937, -14.625], [-9.699, -2.713, -14.601], [-8.033, -0.947, -14.573], [-2.19, 1.616, -13.96], [-5.511, -1.865, -13.913], [-8.88, 1.535, -13.843], [-4.661, 0.764, -13.146], [-6.313, 2.502, -13.057], [-3.077, -0.997, -13.032], [-8.014, -2.644, -12.948], [-1.384, 4.182, -12.883], [-9.665, -0.99, -12.862], [-0.608, -0.144, -12.194], [-3.92, 3.183, -12.136], [-6.898, 0.024, -11.975], [-7.982, 2.476, -11.421], [-6.188, 4.272, -11.242], [-1.366, 2.35, -11.226], [-3.48, 0.552, -11.19], [-2.416, 5.136, -10.93], [-8.762, -2.003, -10.46], [-9.864, 0.975, -10.423], [-6.015, 3.553, -8.778], [-7.895, -0.024, -8.734], [-3.961, 0.05, -8.734], [-1.984, 3.406, -8.73], [-0.119, 6.875, -8.729], [-5.966, 1.21, -7.858], [-3.985, 4.664, -7.841], [-8.037, -2.362, -7.752], [-2.007, 1.128, -7.747], [-9.978, 1.106, -7.729], [-8.027, -2.317, -5.325], [-4.013, 4.634, -5.325], [-6.02, 1.158, -5.325], [0.0, 4.634, -5.325], [-2.007, 1.158, -5.325], [-6.02, -1.158, -4.506], [-2.007, 5.793, -4.506], [-4.013, 2.317, -4.506], [-8.027, 2.317, -4.506], [0.0, 2.317, -4.506], [-6.02, -1.158, -2.048], [-2.007, 5.793, -2.048], [-4.013, 2.317, -2.048], [-8.027, 2.317, -2.048], [0.0, 2.317, -2.048], [-4.013, 0.0, -1.229], [0.0, 6.951, -1.229], [-2.007, 3.476, -1.229], [-6.02, 3.476, -1.229], [-8.027, 0.0, -1.229], [-4.013, 0.0, 1.229], [0.0, 6.951, 1.229], [-2.007, 3.476, 1.229], [-6.02, 3.476, 1.229], [-8.027, 0.0, 1.229], [-2.007, 1.158, 2.048], [-8.027, -2.317, 2.048], [0.0, 4.634, 2.048], [-4.013, 4.634, 2.048], [-6.02, 1.158, 2.048], [-2.007, 1.158, 4.506], [-8.027, -2.317, 4.506], [0.0, 4.634, 4.506], [-4.013, 4.634, 4.506], [-6.02, 1.158, 4.506], [0.0, 2.317, 5.325], [-6.02, -1.158, 5.325], [-8.027, 2.317, 5.325], [-2.007, 5.793, 5.325], [-4.013, 2.317, 5.325], [-6.105, -1.112, 7.723], [-3.99, 2.278, 7.769], [-8.084, 2.351, 7.78], [-0.063, 2.322, 7.784], [-2.035, 5.764, 7.835], [-5.945, 3.54, 8.65], [-4.093, -0.098, 8.697], [-8.097, 0.054, 8.766], [-2.089, 3.488, 8.836], [-0.051, 6.919, 8.904], [-6.25, -0.877, 10.59], [-0.176, 2.388, 10.577], [-7.573, 2.473, 10.641], [-3.658, 1.638, 10.686], [0.03, 5.062, 11.264], [-5.093, 3.795, 11.279], [-1.629, 0.102, 11.317], [-2.56, 4.519, 11.929], [-9.004, -2.601, 12.519], [-5.844, 1.005, 12.496], [-1.652, 1.88, 12.896], [-3.405, 0.163, 12.934], [-5.101, -1.478, 12.936], [-6.72, 3.608, 12.949], [-8.392, 1.881, 12.987], [-0.016, 3.533, 13.02], [-7.553, -0.691, 13.822], [-4.154, 2.767, 13.81], [-0.836, 6.164, 13.848], [-3.352, 5.34, 14.586], [-1.718, 3.602, 14.584], [-0.019, 1.844, 14.642], [-6.687, 1.896, 14.659], [-5.018, 0.147, 14.676], [-8.372, 3.597, 14.705], [-5.87, 4.491, 15.485], [-2.522, 0.996, 15.476], [-9.194, 0.995, 15.549], [-8.38, -1.608, 16.363], [-5.029, 1.881, 16.358], [-1.697, 5.338, 16.33], [-6.704, 0.136, 16.362], [-3.362, 3.612, 16.332], [-0.02, 0.125, 16.37], [-4.197, -0.729, 17.175], [-0.863, 2.726, 17.173], [-7.526, 2.754, 17.205], [-6.704, -1.6, 18.04], [-3.356, 1.877, 18.028], [-0.021, 5.34, 18.035], [-8.379, 0.138, 18.049], [-5.033, 3.622, 18.033], [-1.699, 0.131, 18.031], [-5.871, 0.998, 18.885], [-2.525, 4.479, 18.863], [-9.213, -2.464, 18.888], [-8.386, 1.875, 19.739], [-5.044, -1.602, 19.734], [-1.685, 1.87, 19.721], [-6.71, 3.614, 19.744], [-3.374, 0.137, 19.722], [-0.011, 3.603, 19.733], [-4.215, 2.762, 20.559], [-0.841, 6.203, 20.557], [-7.545, -0.73, 20.592], [-6.711, 1.871, 21.413], [-3.358, 5.345, 21.396], [-0.008, 1.869, 21.427], [-8.388, 3.618, 21.443], [-5.063, 0.136, 21.415], [-1.686, 3.626, 21.388], [-5.899, 4.473, 22.283], [-2.534, 0.986, 22.181], [-9.211, 1.011, 22.268]]}, "structure_relaxed_in_r2scan": {"lattice_angstrom": [[0.0, 6.951, 0.0], [-10.033, -3.476, 0.0], [1.295, 1.237, 38.534]], "species": ["Co", "Co", "Co", "Co", "Co", "Co", "Sc", "Sc", "Sc", "Co", "Co", "Co", "Co", "Co", "Co", "Sc", "Sc", "Sc", "Ge", "Ge", "Ge", "Ge", "Ge", "Sc", "Sc", "Ge", "Ge", "Ge", "Ge", "Ge", "Ge", "Ge", "Ge", "Ge", "Ge", "Ge", "Ge", "Ge", "Ge", "Ge", "Ge", "Ge", "Ge", "Ge", "Ge", "Ge", "Ge", "Ge", "Ge", "Ge", "Ge", "Ge", "Ge", "Ge", "Ge", "Ge", "Ge", "Ge", "Ge", "Ge", "Ge", "Ge", "Ge", "Ge", "Ge", "Ge", "Ge", "Ge", "Ge", "Ge", "Ge", "Ge", "Ge", "Ge", "Ge", "Ge", "Ge", "Ge", "Ge", "Ge", "Ge", "Ge", "Ge", "Ge", "Ge", "Sc", "Sc", "Sc", "Sc", "Ge", "Ge", "Ge", "Sc", "Ge", "Ge", "Co", "Co", "Co", "Co", "Co", "Co", "Sc", "Sc", "Sc", "Co", "Co", "Co", "Co", "Co", "Co", "Sc", "Sc", "Sc", "Co", "Co", "Co", "Co", "Co", "Co", "Sc", "Sc", "Sc", "Co", "Co", "Co", "Co", "Co", "Co", "Sc", "Sc", "Sc", "Co", "Co", "Co", "Co", "Co", "Co", "Sc", "Sc", "Sc", "Co", "Co", "Co", "Co", "Co", "Co", "Sc", "Sc", "Sc"], "cartesian_positions_angstrom": [[-4.629, 2.473, -14.87], [-6.294, 0.685, -14.85], [-2.988, 4.18, -14.773], [-1.286, 5.834, -14.775], [-9.693, -2.881, -14.819], [-8.0, -1.064, -14.792], [-2.126, 1.549, -14.054], [-5.552, -1.815, -13.854], [-8.73, 1.354, -13.812], [-4.602, 0.697, -13.188], [-6.258, 2.496, -13.172], [-3.039, -1.051, -13.11], [-8.01, -2.736, -13.103], [-1.318, 4.096, -12.96], [-9.654, -1.068, -13.009], [-0.588, -0.24, -12.141], [-3.863, 3.147, -12.106], [-6.357, 0.248, -11.352], [-7.921, 2.467, -11.441], [-6.104, 4.289, -11.172], [-1.258, 2.28, -11.229], [-3.328, 0.535, -11.214], [-2.394, 5.058, -10.891], [-8.653, -1.979, -10.512], [-9.821, 0.956, -10.423], [-5.982, 3.536, -8.72], [-7.899, -0.056, -8.682], [-3.968, 0.01, -8.732], [-1.963, 3.463, -8.699], [-0.104, 6.889, -8.807], [-5.961, 1.184, -7.838], [-3.962, 4.649, -7.797], [-8.047, -2.403, -7.757], [-2.001, 1.131, -7.785], [-9.944, 1.144, -7.726], [-8.027, -2.317, -5.325], [-4.013, 4.634, -5.325], [-6.02, 1.158, -5.325], [0.0, 4.634, -5.325], [-2.007, 1.158, -5.325], [-6.02, -1.158, -4.506], [-2.007, 5.793, -4.506], [-4.013, 2.317, -4.506], [-8.027, 2.317, -4.506], [0.0, 2.317, -4.506], [-6.02, -1.158, -2.048], [-2.007, 5.793, -2.048], [-4.013, 2.317, -2.048], [-8.027, 2.317, -2.048], [0.0, 2.317, -2.048], [-4.013, 0.0, -1.229], [0.0, 6.951, -1.229], [-2.007, 3.476, -1.229], [-6.02, 3.476, -1.229], [-8.027, 0.0, -1.229], [-4.013, 0.0, 1.229], [0.0, 6.951, 1.229], [-2.007, 3.476, 1.229], [-6.02, 3.476, 1.229], [-8.027, 0.0, 1.229], [-2.007, 1.158, 2.048], [-8.027, -2.317, 2.048], [0.0, 4.634, 2.048], [-4.013, 4.634, 2.048], [-6.02, 1.158, 2.048], [-2.007, 1.158, 4.506], [-8.027, -2.317, 4.506], [0.0, 4.634, 4.506], [-4.013, 4.634, 4.506], [-6.02, 1.158, 4.506], [0.0, 2.317, 5.325], [-6.02, -1.158, 5.325], [-8.027, 2.317, 5.325], [-2.007, 5.793, 5.325], [-4.013, 2.317, 5.325], [-6.103, -1.123, 7.727], [-3.982, 2.274, 7.766], [-8.085, 2.354, 7.76], [-0.068, 2.324, 7.783], [-2.023, 5.774, 7.836], [-5.954, 3.507, 8.618], [-4.1, -0.098, 8.692], [-8.104, 0.054, 8.742], [-2.073, 3.484, 8.856], [-0.013, 6.935, 8.876], [-6.266, -0.888, 10.618], [-0.087, 2.419, 10.616], [-7.557, 2.392, 10.61], [-3.671, 1.658, 10.682], [0.028, 5.095, 11.301], [-5.095, 3.817, 11.282], [-1.613, 0.18, 11.321], [-2.581, 4.591, 11.816], [-8.853, -2.631, 12.432], [-5.831, 1.016, 12.485], [-1.679, 1.928, 13.048], [-3.383, 0.206, 13.033], [-5.043, -1.487, 13.054], [-6.623, 3.628, 13.089], [-8.357, 1.835, 13.102], [-0.004, 3.597, 13.125], [-7.548, -0.678, 13.889], [-4.142, 2.788, 13.864], [-0.816, 6.247, 13.878], [-3.321, 5.371, 14.792], [-1.721, 3.665, 14.822], [0.017, 1.881, 14.814], [-6.68, 1.922, 14.836], [-5.013, 0.185, 14.847], [-8.356, 3.669, 14.851], [-5.845, 4.531, 15.695], [-2.498, 1.043, 15.697], [-9.2, 1.05, 15.72], [-8.362, -1.532, 16.622], [-5.007, 1.914, 16.615], [-1.681, 5.391, 16.604], [-6.68, 0.172, 16.621], [-3.351, 3.638, 16.616], [-0.012, 0.183, 16.612], [-4.168, -0.705, 17.507], [-0.849, 2.791, 17.512], [-7.524, 2.802, 17.488], [-6.69, -1.56, 18.388], [-3.335, 1.91, 18.394], [-0.006, 5.395, 18.385], [-8.37, 0.188, 18.395], [-5.014, 3.662, 18.391], [-1.676, 0.174, 18.38], [-5.856, 1.049, 19.271], [-2.505, 4.525, 19.306], [-9.204, -2.431, 19.277], [-8.359, 1.914, 20.167], [-5.026, -1.569, 20.179], [-1.672, 1.914, 20.168], [-6.696, 3.659, 20.165], [-3.356, 0.18, 20.166], [0.002, 3.658, 20.184], [-4.2, 2.791, 21.052], [-0.822, 6.264, 21.047], [-7.534, -0.704, 21.05], [-6.688, 1.896, 21.94], [-3.372, 5.412, 21.942], [0.022, 1.91, 21.936], [-8.346, 3.62, 21.959], [-5.046, 0.18, 21.936], [-1.68, 3.66, 21.93], [-5.885, 4.522, 22.884], [-2.523, 1.009, 22.795], [-9.182, 1.072, 22.844]]}}, {"contact_face": "(111)", "contact_strains_percent": [-4.9, -4.9], "area_angstrom2": 55.8, "formula": "Co40Ge61Sc27", "electron_barrier_eV": 0.52, "hole_barrier_eV": 0.13, "interface_energy_J_per_m2": -0.14, "k_mesh": [4, 4, 1], "largest_force_eV_per_angstrom": 0.083, "relaxation_settled": true, "thickest_mixed_layer_angstrom": 2.4, "contact_atoms": 67, "contact_atoms_over_3.6_angstrom_from_the_semiconductors": 42, "structure_from_the_learned_potential": {"lattice_angstrom": [[8.027, 0.0, 0.0], [-4.013, 6.951, 0.0], [5.076, -2.7, 40.227]], "species": ["Co", "Co", "Co", "Co", "Co", "Co", "Co", "Co", "Co", "Sc", "Sc", "Sc", "Co", "Co", "Co", "Ge", "Sc", "Sc", "Ge", "Ge", "Ge", "Co", "Ge", "Sc", "Sc", "Ge", "Ge", "Ge", "Ge", "Ge", "Ge", "Ge", "Ge", "Ge", "Ge", "Ge", "Ge", "Ge", "Ge", "Ge", "Ge", "Ge", "Ge", "Ge", "Ge", "Ge", "Ge", "Ge", "Ge", "Ge", "Ge", "Ge", "Ge", "Ge", "Ge", "Ge", "Ge", "Ge", "Ge", "Ge", "Ge", "Ge", "Ge", "Ge", "Ge", "Ge", "Ge", "Ge", "Ge", "Ge", "Ge", "Ge", "Ge", "Ge", "Ge", "Sc", "Sc", "Ge", "Ge", "Ge", "Ge", "Ge", "Ge", "Sc", "Sc", "Sc", "Co", "Co", "Co", "Sc", "Sc", "Sc", "Co", "Co", "Co", "Co", "Co", "Co", "Co", "Co", "Co", "Sc", "Sc", "Sc", "Co", "Co", "Co", "Sc", "Sc", "Sc", "Co", "Co", "Co", "Co", "Co", "Co", "Co", "Co", "Co", "Sc", "Sc", "Sc", "Co", "Co", "Co", "Sc", "Sc", "Sc"], "cartesian_positions_angstrom": [[1.147, 3.741, -15.67], [1.148, 1.434, -15.673], [-0.874, 2.575, -15.657], [5.165, 1.423, -15.613], [1.142, 6.053, -15.607], [-2.874, 6.056, -15.607], [3.142, 0.261, -15.611], [5.15, 3.744, -15.573], [3.146, 4.901, -15.568], [7.216, 0.305, -14.207], [-0.867, 4.822, -14.21], [3.173, 2.575, -14.162], [1.744, 0.366, -13.649], [1.764, 4.821, -13.582], [5.864, 2.564, -13.501], [0.624, 2.613, -13.355], [4.535, 0.24, -13.241], [4.431, 4.863, -13.053], [-1.591, 6.059, -11.825], [6.871, 1.484, -11.666], [2.297, 5.873, -11.484], [2.297, 3.593, -11.37], [4.433, 2.62, -11.415], [-0.268, 3.989, -10.906], [1.472, 1.319, -10.797], [4.285, 0.17, -10.547], [2.055, 3.524, -8.932], [3.985, 6.9, -8.796], [5.913, 3.433, -8.799], [4.029, 0.013, -8.202], [-0.014, 4.532, -7.814], [4.0, 4.641, -7.814], [1.922, 1.222, -7.779], [6.127, 1.2, -7.741], [2.007, 1.158, -5.325], [0.0, 4.634, -5.325], [6.02, 1.158, -5.325], [4.013, 4.634, -5.325], [4.013, 2.317, -4.506], [2.007, 5.793, -4.506], [0.0, 2.317, -4.506], [-2.007, 5.793, -4.506], [4.013, 2.317, -2.048], [2.007, 5.793, -2.048], [0.0, 2.317, -2.048], [-2.007, 5.793, -2.048], [-2.007, 3.476, -1.229], [-4.013, 6.951, -1.229], [2.007, 3.476, -1.229], [0.0, 6.951, -1.229], [6.02, 3.476, 1.229], [4.013, 6.951, 1.229], [2.007, 3.476, 1.229], [0.0, 6.951, 1.229], [0.0, 4.634, 2.048], [2.007, 1.158, 2.048], [4.013, 4.634, 2.048], [6.02, 1.158, 2.048], [0.0, 4.634, 4.506], [2.007, 1.158, 4.506], [4.013, 4.634, 4.506], [6.02, 1.158, 4.506], [2.007, 5.793, 5.325], [4.013, 2.317, 5.325], [-2.007, 5.793, 5.325], [0.0, 2.317, 5.325], [1.947, 5.764, 7.739], [-1.994, 5.788, 7.77], [-0.025, 2.386, 7.781], [4.048, 2.324, 7.884], [-0.052, 0.015, 8.575], [2.003, 3.471, 8.737], [0.002, 6.936, 8.754], [-1.979, 3.506, 8.841], [1.209, 5.193, 10.779], [-1.638, 5.705, 10.728], [0.174, 2.642, 10.874], [3.462, 6.359, 10.961], [2.101, 1.131, 12.372], [6.343, 1.197, 12.469], [0.214, 6.866, 12.541], [-1.93, 3.72, 12.605], [2.317, 3.668, 12.598], [4.238, 6.435, 13.662], [4.2, 2.293, 14.04], [0.194, 4.563, 14.094], [-1.153, 6.857, 14.51], [-1.135, 2.237, 14.527], [2.833, 4.459, 14.68], [1.43, 2.068, 15.075], [1.62, 6.881, 15.118], [-2.45, 4.506, 15.31], [3.538, 1.045, 16.515], [-0.456, 5.694, 16.548], [-0.471, 1.033, 16.53], [-2.487, 6.824, 16.541], [3.542, 5.68, 16.561], [5.551, 2.192, 16.569], [-0.463, 3.353, 16.574], [3.524, 3.341, 16.593], [1.527, 4.511, 16.588], [1.538, 6.834, 18.065], [1.53, 2.19, 18.052], [-2.482, 4.517, 18.148], [0.182, 4.521, 18.578], [-3.81, 6.838, 18.574], [4.213, 2.189, 18.573], [-1.133, 2.189, 19.109], [2.857, 4.512, 19.11], [-1.137, 6.844, 19.101], [0.859, 5.676, 20.577], [0.864, 1.04, 20.588], [4.873, 3.355, 20.59], [0.861, 3.357, 20.592], [-3.153, 5.677, 20.595], [4.875, 1.042, 20.576], [-1.143, 4.516, 20.599], [2.87, 6.832, 20.58], [2.866, 2.2, 20.592], [-1.148, 2.195, 22.084], [2.865, 4.529, 22.083], [-1.142, 6.837, 22.081], [1.521, 6.846, 22.566], [1.528, 2.195, 22.617], [-2.479, 4.524, 22.61], [0.197, 4.513, 23.095], [-3.812, 6.842, 23.112], [4.201, 2.206, 23.098]]}, "structure_relaxed_in_r2scan": {"lattice_angstrom": [[8.027, 0.0, 0.0], [-4.013, 6.951, 0.0], [5.017, -2.766, 40.808]], "species": ["Co", "Co", "Co", "Co", "Co", "Co", "Co", "Co", "Co", "Sc", "Sc", "Sc", "Co", "Co", "Co", "Ge", "Sc", "Sc", "Ge", "Ge", "Ge", "Co", "Ge", "Sc", "Sc", "Ge", "Ge", "Ge", "Ge", "Ge", "Ge", "Ge", "Ge", "Ge", "Ge", "Ge", "Ge", "Ge", "Ge", "Ge", "Ge", "Ge", "Ge", "Ge", "Ge", "Ge", "Ge", "Ge", "Ge", "Ge", "Ge", "Ge", "Ge", "Ge", "Ge", "Ge", "Ge", "Ge", "Ge", "Ge", "Ge", "Ge", "Ge", "Ge", "Ge", "Ge", "Ge", "Ge", "Ge", "Ge", "Ge", "Ge", "Ge", "Ge", "Ge", "Sc", "Sc", "Ge", "Ge", "Ge", "Ge", "Ge", "Ge", "Sc", "Sc", "Sc", "Co", "Co", "Co", "Sc", "Sc", "Sc", "Co", "Co", "Co", "Co", "Co", "Co", "Co", "Co", "Co", "Sc", "Sc", "Sc", "Co", "Co", "Co", "Sc", "Sc", "Sc", "Co", "Co", "Co", "Co", "Co", "Co", "Co", "Co", "Co", "Sc", "Sc", "Sc", "Co", "Co", "Co", "Sc", "Sc", "Sc"], "cartesian_positions_angstrom": [[1.256, 3.809, -15.744], [1.261, 1.512, -15.795], [-0.777, 2.646, -15.766], [5.263, 1.495, -15.708], [1.253, 6.126, -15.722], [-2.766, 6.113, -15.723], [3.254, 0.323, -15.758], [5.25, 3.804, -15.667], [3.245, 4.983, -15.67], [7.37, 0.413, -14.235], [-0.752, 4.853, -14.236], [3.276, 2.644, -14.165], [1.856, 0.423, -13.707], [1.881, 4.895, -13.588], [5.96, 2.663, -13.449], [0.756, 2.717, -13.229], [4.71, 0.296, -13.214], [4.498, 4.96, -12.928], [-1.419, 6.129, -11.887], [6.983, 1.512, -11.662], [2.371, 5.889, -11.398], [2.364, 3.611, -11.353], [4.53, 2.698, -11.356], [-0.212, 4.056, -10.864], [1.553, 1.3, -10.785], [4.398, 0.239, -10.531], [2.092, 3.521, -8.938], [3.979, 6.889, -8.832], [5.875, 3.373, -8.803], [3.988, -0.028, -8.206], [-0.019, 4.48, -7.833], [4.01, 4.644, -7.813], [1.89, 1.229, -7.781], [6.108, 1.146, -7.741], [2.007, 1.158, -5.325], [0.0, 4.634, -5.325], [6.02, 1.158, -5.325], [4.013, 4.634, -5.325], [4.013, 2.317, -4.506], [2.007, 5.793, -4.506], [0.0, 2.317, -4.506], [-2.007, 5.793, -4.506], [4.013, 2.317, -2.048], [2.007, 5.793, -2.048], [0.0, 2.317, -2.048], [-2.007, 5.793, -2.048], [-2.007, 3.476, -1.229], [-4.013, 6.951, -1.229], [2.007, 3.476, -1.229], [0.0, 6.951, -1.229], [6.02, 3.476, 1.229], [4.013, 6.951, 1.229], [2.007, 3.476, 1.229], [0.0, 6.951, 1.229], [0.0, 4.634, 2.048], [2.007, 1.158, 2.048], [4.013, 4.634, 2.048], [6.02, 1.158, 2.048], [0.0, 4.634, 4.506], [2.007, 1.158, 4.506], [4.013, 4.634, 4.506], [6.02, 1.158, 4.506], [2.007, 5.793, 5.325], [4.013, 2.317, 5.325], [-2.007, 5.793, 5.325], [0.0, 2.317, 5.325], [1.937, 5.8, 7.724], [-1.961, 5.788, 7.767], [-0.055, 2.42, 7.783], [4.033, 2.338, 7.874], [-0.041, 0.027, 8.532], [1.982, 3.501, 8.706], [0.003, 6.965, 8.771], [-2.025, 3.526, 8.854], [1.188, 5.15, 10.733], [-1.606, 5.712, 10.74], [0.081, 2.671, 10.832], [3.439, 6.326, 10.873], [2.044, 1.111, 12.343], [6.38, 1.166, 12.467], [0.202, 6.924, 12.495], [-1.974, 3.719, 12.596], [2.355, 3.625, 12.519], [4.23, 6.142, 13.46], [4.164, 2.31, 13.994], [0.21, 4.569, 13.922], [-1.218, 6.781, 14.464], [-1.131, 2.253, 14.531], [2.793, 4.428, 14.671], [1.367, 1.99, 15.02], [1.628, 6.862, 15.106], [-2.417, 4.457, 15.347], [3.526, 1.007, 16.61], [-0.448, 5.682, 16.664], [-0.489, 1.015, 16.67], [-2.482, 6.797, 16.636], [3.53, 5.641, 16.679], [5.55, 2.155, 16.69], [-0.449, 3.32, 16.68], [3.517, 3.31, 16.696], [1.525, 4.481, 16.672], [1.54, 6.832, 18.174], [1.531, 2.159, 18.131], [-2.461, 4.517, 18.285], [0.201, 4.509, 18.766], [-3.807, 6.809, 18.766], [4.218, 2.193, 18.763], [-1.116, 2.178, 19.371], [2.858, 4.492, 19.34], [-1.138, 6.84, 19.358], [0.878, 5.673, 20.847], [0.88, 1.039, 20.879], [4.896, 3.356, 20.885], [0.883, 3.356, 20.867], [-3.137, 5.673, 20.884], [4.895, 1.044, 20.853], [-1.126, 4.518, 20.888], [2.889, 6.83, 20.856], [2.884, 2.198, 20.856], [-1.107, 2.2, 22.414], [2.897, 4.528, 22.391], [-1.113, 6.846, 22.397], [1.561, 6.841, 22.934], [1.565, 2.201, 22.984], [-2.447, 4.518, 22.976], [0.231, 4.527, 23.548], [-3.778, 6.86, 23.574], [4.235, 2.186, 23.54]]}}], "notes_on_the_results": {"notes": ["at electron barriers under 0.28 eV the Fermi level is inside r²SCAN's own conduction band, whose electrons may hold the barrier up", "in all of its cells the two crystals have mixed, so the interface isn't abrupt: the barrier there is that of the mixed layer found, and not of the contact's own crystal and face, and the interface energy includes the heat of that reaction, as far as this thin cell and short search let it go", "the search could add or remove atoms at the chemical potentials given, as if from a reservoir, and the interface energy includes what that gained; had the two crystals been their only source, with pure elements left over, the same cells would give 0.22 J/m², or less if those elements reacted in turn", "the learned potential has no spin; in r²SCAN the moments were started parallel, and some may have turned over; no other start was tried, though another order may lie lower, and the real crystal may be antiferromagnetic or nonmagnetic"]}, "run_times": ["structure search with the learned potential PET-MAD, 2 runs (128 to 149 atoms): 713 to 729 s each on 16 vCPUs (AMD EPYC).", "r²SCAN relaxation in our DFT code, 2 runs (128 to 149 atoms): 1,136 to 1,633 s each on 16 vCPUs (AMD EPYC).", "r²SCAN single point in our DFT code, 2 runs (128 to 149 atoms): 2,033 to 3,781 s each on 60 vCPUs (AMD EPYC).", "r²SCAN relaxation of the bulk contact, strained and unstrained, in our DFT code, 2 runs (6 atoms): 299 to 620 s each on 4 vCPUs (AMD EPYC)."]}